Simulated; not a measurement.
{"series": "Permittivity and gap: perovskite SrTiO₃ with 1 M for Ti in 4 formula units, as a (001) film clamped to the lattice of SrRuO₃", "what_changes": "M", "about": "These values are gathered from the members' own records, and the series may have further members that aren't given here. A pair of members is compared in the methods that have both. The methods disagree on it if two put it in opposite orders, each by more than any stated margin, and it's otherwise too close to tell if one is within that margin. Signs are counted likewise. A percentage is null where the mean size is within the margin. Agreement between methods doesn't show that they're right.", "quantities": [{"quantity": "1000 over the static permittivity normal to the film", "methods_and_checks": ["DFT in VASP at 0 K, in small ordered cells, from structures that the learned potential PET-MAD proposed. Each functional has its own relaxations. A ferroelectric cell's permittivity is that of one frozen domain. So a dopant or strain that makes it more polar can lower it here, and yet raise it at room temperature, by bringing the Curie point nearer. No such permittivity has a check against measurements. Of the checks against measurements that bear on such cells, r²SCAN+rVV10 passed 2 and missed 4, as the members' records say. It missed the check of changes with doping and alloying. A doped cell is one arrangement in one shape of cell, either of which can decide the sign of a change. Undoped SrTiO₃ is slightly ferroelectric here in r²SCAN+rVV10 and PBEsol, but not in the LDA, so a change that undoes this can raise its permittivity. The real crystal isn't polar even when cold, because of its ions' quantum motion, which is left out here."], "agreement": {"margin": 0.4, "all methods": {"on_each_pair's_order": {"agree": 0, "disagree": 1}}, "LDA against r²SCAN+rVV10": {"on_each_pair's_order": {"agree": 1, "disagree": 0}, "mean_difference": -2.2, "mean_absolute_difference_as_percent_of_the_mean_size": 9.3}}}, {"quantity": "1000 over the mean static permittivity", "methods_and_checks": ["DFT in VASP at 0 K, in small ordered cells, from structures that the learned potential PET-MAD proposed. Each functional has its own relaxations. A ferroelectric cell's permittivity is that of one frozen domain. So a dopant or strain that makes it more polar can lower it here, and yet raise it at room temperature, by bringing the Curie point nearer. No such permittivity has a check against measurements. Of the checks against measurements that bear on such cells, r²SCAN+rVV10 passed 2 and missed 4, as the members' records say. It missed the check of changes with doping and alloying. A doped cell is one arrangement in one shape of cell, either of which can decide the sign of a change. Undoped SrTiO₃ is slightly ferroelectric here in r²SCAN+rVV10 and PBEsol, but not in the LDA, so a change that undoes this can raise its permittivity. The real crystal isn't polar even when cold, because of its ions' quantum motion, which is left out here."], "agreement": {"margin": 0.3, "all methods": {"on_each_pair's_order": {"agree": 0, "disagree": 0, "too_close_to_tell": 1}}, "LDA against r²SCAN+rVV10": {"on_each_pair's_order": {"agree": 0, "disagree": 0, "too_close_to_tell": 1}, "mean_difference": 3.15, "mean_absolute_difference_as_percent_of_the_mean_size": 92.6}}}, {"quantity": "the permittivity between fields of ±1 MV/cm normal to the film", "methods_and_checks": ["DFT in VASP at 0 K, in small ordered cells, from structures that the learned potential PET-MAD proposed. Each functional has its own relaxations. Of the checks against measurements that bear on such cells, r²SCAN+rVV10 passed none and missed 1, as the members' records say. A doped cell is one arrangement in one shape of cell, either of which can decide the sign of a change."], "agreement": {"margin": 1.3, "all methods": {"on_each_pair's_order": {"agree": 0, "disagree": 1}}, "LDA against r²SCAN+rVV10": {"on_each_pair's_order": {"agree": 1, "disagree": 0}, "mean_difference": 6.65, "mean_absolute_difference_as_percent_of_the_mean_size": 15.4}}}, {"quantity": "the gap, in eV", "methods_and_checks": ["DFT in VASP at 0 K, in small ordered cells, from structures that the learned potential PET-MAD proposed. Each functional has its own relaxations, but for the hybrids and any G₀W₀, which are on the r²SCAN+rVV10 structures. Of the checks against measurements that bear on such cells, HSE06 passed 1 and missed none, as the members' records say. A doped cell is one arrangement in one shape of cell, either of which can decide the sign of a change."], "agreement": {"margin": 0.02, "all methods": {"on_each_pair's_order": {"agree": 0, "disagree": 0, "too_close_to_tell": 1}}, "LDA against r²SCAN+rVV10": {"on_each_pair's_order": {"agree": 0, "disagree": 0, "too_close_to_tell": 1}, "mean_difference": -0.36, "mean_absolute_difference_as_percent_of_the_mean_size": 14.6}, "HSE06 against r²SCAN+rVV10": {"on_each_pair's_order": {"agree": 0, "disagree": 0, "too_close_to_tell": 1}, "mean_difference": 1.14, "mean_absolute_difference_as_percent_of_the_mean_size": 46.0}, "dielectric-dependent hybrid against r²SCAN+rVV10": {"on_each_pair's_order": {"agree": 0, "disagree": 0, "too_close_to_tell": 1}, "mean_difference": 1.22, "mean_absolute_difference_as_percent_of_the_mean_size": 49.3}}}]}